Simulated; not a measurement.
{"formula": "Sr2Au3Ge5", "space_group": "Ibam", "property": "relaxed structure and formation energy", "method": {"name": "r²SCAN", "program": "our DFT code", "known_error": "On alloys and other crystals with few anions or none in our tests, it missed measured formation enthalpies by 0.05 eV per atom and volumes by 1.5% on average. Its competing phases and elements may have used any of our builds. Put on one zero, their energies agreed within 0.13 meV per atom in nine of ten, but about one magnetic run in fifty ended in another state."}, "notes": ["A learned potential took the relaxation's first steps, and DFT finished it. No distortion of lower symmetry was looked for, except any that an order of spins or orbitals brings, so the crystal may be unstable against one.", "The values with spin–orbit coupling rest on a further run, with no atom moved. All the others leave it out. In our tests on six compounds, our DFT code and VASP differed by 0.01 eV per atom on average in the coupling's effect on the formation energy.", "The hull is built from a list of measured and predicted phases of these elements, in the same method. Most of those were relaxed by a learned potential and then loosely by DFT, which in a few left the potential's cell as it was.", "In our tests the cohesive energies of 22 transition metals missed by 0.4 eV per atom on average, and a compound carries its elements' errors in proportion.", "The states at the Fermi level are averaged over about 0.1 eV.", "A label such as Au1 counts that element's sites, in the structure's order.", "The formation energy is relative to fcc Sr (ferromagnetic in r²SCAN, unlike the real metal; the moments lower that metal by about 8 meV per Sr atom), fcc Au and diamond Ge.", "Our list of phases has no other structure of this formula, so none was compared."], "values": {"formation_energy_eV_per_atom": -0.458, "energy_above_hull_meV_per_atom": 29, "cohesive_energy_eV_per_atom": 3.78, "band_gap_eV": 0.0, "states_at_fermi_level_per_eV_per_atom": 0.3, "unenhanced_sommerfeld_coefficient_mJ_per_K2_per_mol_of_atoms": 0.71, "density_g_per_cm3": 8.67, "volume_Å3_per_atom": 21.62, "magnetic_order": "none", "formation_energy_with_spin_orbit_eV_per_atom": -0.472, "band_gap_with_spin_orbit_eV": 0.0, "states_at_fermi_level_with_spin_orbit_per_eV_per_atom": 0.32, "dimensions_of_bonding": 3, "is_polar": false, "nearest_neighbours_Å": {"Au–Ge": 2.54, "Ge–Ge": 2.63, "Sr–Ge": 3.37}, "neighbours": {"Sr": "10 Ge at 3.37 to 3.50 Å and 6 Au at 3.42 to 3.50 Å [1 more Ge at 4.12 Å]", "Au1": "6 Ge (4 at 2.65 and 2 at 3.09 Å), 2 Au at 3.21 Å and 4 Sr at 3.50 Å", "Au2": "5 Ge (1 at 2.54, 2 at 2.63 and 2 at 2.68 Å) and 4 Sr (1 at 3.42, 2 at 3.44 and 1 at 3.46 Å)", "Ge1": "4 Au at 2.68 Å, 4 Ge (2 at 3.21 and 2 at 3.27 Å) and 4 Sr at 3.42 Å", "Ge2": "2 Ge at 2.63 Å, 3 Au (2 at 2.63 and 1 at 3.09 Å) and 4 Sr at 3.50 Å [3 more Ge at 3.21 to 3.27 Å]", "Ge3": "3 Au (1 at 2.54 and 2 at 2.65 Å), 2 Ge at 2.63 Å and 4 Sr (1 at 3.37, 2 at 3.45 and 1 at 3.46 Å) [1 more Sr at 4.12 Å]"}, "lowest_mixture_of_other_formulas": [{"formula": "SrAu2Ge2", "space_group": "I4/mmm", "share_of_atoms": 0.667, "formation_energy_eV_per_atom": -0.514, "structure_is_from": "the Materials Project"}, {"formula": "Sr2AuGe3", "space_group": "Fmmm", "share_of_atoms": 0.2, "formation_energy_eV_per_atom": -0.722, "structure_is_from": "OQMD"}, {"formula": "Ge", "share_of_atoms": 0.133}], "energy_above_that_mixture_meV_per_atom": 29}, "structure": {"cell": {"a": 10.604, "b": 12.72, "c": 6.413}, "sites": [["Sr", "8j", 0.2451, 0.3782, 0], ["Au", "4a", 0, 0, 0.25], ["Au", "8j", 0.127, 0.6318, 0], ["Ge", "4b", 0.5, 0, 0.25], ["Ge", "8g", 0, 0.2429, 0.25], ["Ge", "8j", 0.1339, 0.1227, 0]], "relaxed_in": "r²SCAN", "before_relaxation": {"source": "a calculated one from the Alexandria database", "space_group": "Ibam", "cell": {"a": 10.757, "b": 12.822, "c": 6.489}, "sites": [["Sr", "8j", 0.2469, 0.3783, 0], ["Au", "4a", 0, 0, 0.25], ["Au", "8j", 0.1303, 0.6304, 0], ["Ge", "4b", 0.5, 0, 0.25], ["Ge", "8g", 0, 0.2452, 0.25], ["Ge", "8j", 0.1319, 0.1229, 0]]}}, "notes_on_the_results": {"notes": ["The relaxed crystal is itself among the listed phases, one from Alexandria.", "No lower state came from starting with parallel spins."]}, "run_times": {"relaxation_and_ground_state": ["The learned potential PET-MAD, first guess at the structure, which DFT may not use (20 atoms): 16 s on 4 vCPUs (Intel Xeon).", "Our DFT code, r²SCAN single point, 5 runs (20 atoms): from 15 s (96 k-points, light settings) to 1.9 min (256 k-points) on 4 vCPUs, summing to 4.0 min.", "Our DFT code, r²SCAN relaxation, 2 runs (20 atoms): 92 s (96 k-points, 6 steps) and 3.1 min (256 k-points, 4 steps) on 4 vCPUs (Intel Xeon).", "Our DFT code, r²SCAN single point with band energies (20 atoms, 96 k-points, bands at 117 k-points): 1.8 min on 4 vCPUs (Intel Xeon Platinum 8488C).", "Our DFT code, r²SCAN single point with density of states (20 atoms, 45 k-points, 360-point k-mesh for the density of states): 78 s on 4 vCPUs (Intel Xeon Platinum 8488C).", "Our DFT code, r²SCAN+SOC single point with density of states (20 atoms, 45 k-points, 360-point k-mesh for the density of states): 53 s on 16 vCPUs (Intel Xeon 6975P-C).", "Together these used 62 vCPU-minutes."]}}